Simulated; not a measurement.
{"formula": "W2SeS3", "space_group": "Pm", "property": "effective masses", "method": {"name": "r²SCAN+rVV10 without spin–orbit coupling or phonons, as the bare bands' conductivity masses, averaged over each edge's carriers at 300 K", "program": "The DFT code and BoltzTraP2 26.3.1", "known_error": "In our tests against HSE06 with spin–orbit coupling, r²SCAN's mean masses were 8% off for the electrons of 12 semiconductors and 13% off for the holes of nine, which were mostly too light."}, "notes": ["The layers lie in the ab plane.", "A carrier's mass is the harmonic mean over directions.", "The distance to the next band is the least at one k-point, among the states within 0.1 eV of the edge.", "Spin–orbit coupling on its heavy atoms can change the masses markedly.", "Coordinates of k are in the reciprocal axes of the conventional cell.", "The remaining notes are on the crystal's structure and ground state.", "The gap in r²SCAN+rVV10 is typically 20 to 30% too narrow, by our tests.", "With spin–orbit coupling a gap in r²SCAN+rVV10 is usually too narrow, so it needn't be nearer the real one than the gap without."], "caution": "The crystal's structure or ground state is in some doubt; see the notes after the results.", "structure": {"cell": {"a": 5.544, "b": 3.204, "c": 7.343, "beta": 120.31}, "sites": [["W", "1a", 0, 0, 0], ["W", "1b", 0.4943, 0.5, 0.9994], ["Se", "1a", 0.8442, 0, 0.2696], ["S", "1a", 0.5032, 0, 0.758], ["S", "1b", -0.0016, 0.5, 0.7539], ["S", "1b", 0.3274, 0.5, 0.2443]], "relaxed_in": "r²SCAN+rVV10", "starting_structure": "a calculated one from the Open Quantum Materials Database"}, "values": {"electron_mass_mₑ": 0.61, "electron_masses_by_direction_mₑ": {"at 15° from a": 0.6, "at 15° from the normal to the ab plane": 0.6, "along b": 0.62}, "electron_mass_within_layers_mₑ": 0.61, "electron_density_of_states_mass_mₑ": 1.3, "effective_density_of_conduction_states_at_300_K_per_cm3": 3.8e+19, "conduction_bottom_at": "near k = (0, 0.36, 0)", "distance_to_the_next_conduction_band_eV": 0.14, "hole_mass_mₑ": 0.72, "hole_masses_by_direction_mₑ": {"along a": 0.69, "along b": 0.69, "normal to the ab plane": 0.79}, "hole_mass_within_layers_mₑ": 0.69, "hole_density_of_states_mass_mₑ": 0.71, "effective_density_of_valence_states_at_300_K_per_cm3": 1.5e+19, "valence_top_at": "zone-boundary point k = (0, 0, 0.5)", "distance_to_the_next_valence_band_eV": 1.31}, "ground_state": {"method": "r²SCAN+rVV10", "program": "dft", "energy_above_hull_meV_per_atom": 3, "magnetic_order": "none"}, "notes_on_the_results": {"notes": ["The remaining notes are on the crystal's structure and ground state.", "The crystal's relaxation moved far from the starting structure."]}, "run_times": {"this_property": ["r²SCAN+rVV10 single point with band energies, 2 runs (6 atoms, 72 k-points): 7 s (bands at 1 k-point) and 16 s (bands at 140 k-points) on 4 vCPUs (AMD EPYC).", "r²SCAN+rVV10 single point with band energies, 4 runs (6 atoms, 72 k-points): from 6 s to 14 s (both of those: bands at 320 k-points) on 16 vCPUs (AMD EPYC), summing to 39 s.", "BoltzTraP2, band interpolation and Boltzmann transport (6 atoms, 3 bands, 645 irreducible k-points): 8 s on 4 vCPUs (Intel Xeon).", "Together these used 12 vCPU-minutes."]}}